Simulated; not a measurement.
{"formula": "Nb7Fe6B8", "space_group": "P6/m", "property": "Bader charges", "method": {"name": "r²SCAN, with Bader's analysis of the density", "program": "our DFT code", "known_error": "In our tests on over 100 crystals, our DFT code's and VASP's mean charges of an element differed by 0.01 e in the median, and by about 0.3 e at most, in perchlorates, where our DFT code's match a calculation with all the electrons."}, "notes": ["Sites are numbered by element in the order of the structure's list, and are given only where an element's atoms differ by 0.05 e or more.", "A Bader charge is not an oxidation state: in a salt it's usually smaller, and in an alloy it also counts how the atoms share the space.", "Our own script averages the atoms' charges, and gives any maximum of the density on a bond between two like atoms of a non-metal or metalloid to those atoms.", "Electrons between the atoms, as in an electride, count as an atom's unless the density has a maximum there.", "The remaining notes are on the crystal's structure and ground state.", "r²SCAN puts the magnetic metals Cr, Fe and Co too low in energy beside many of their compounds, so one that has been made can seem unstable, most of all where that element is among its competing phases.", "r²SCAN can give a metal moments that are too large, or that the real one lacks, and can choose the wrong order."], "caution": "The crystal's structure or ground state is in some doubt; see the notes after the results.", "values": {"mean_charges_e": {"Nb": 1.29, "Fe": -0.21, "B": -0.97}, "charges_of_unlike_sites_e": {"Nb1": 1.49, "Nb2": 1.26}, "mean_basin_volumes_Å3": {"Nb": 12.2, "Fe": 11.7, "B": 9.2}}, "structure": {"cell": {"a": 9.091, "c": 3.198}, "sites": [["Nb", "1a", 0, 0, 0], ["Nb", "6j", 0.0843, 0.3766, 0], ["Fe", "6k", 0.1612, 0.6451, 0.5], ["B", "2c", "1/3", "2/3", 0], ["B", "6k", 0.0712, 0.8428, 0.5]], "relaxed_in": "r²SCAN", "starting_structure": "a guess, made by putting other elements into another crystal's structure, and relaxing or resizing it with learned potentials"}, "ground_state": {"method": "r²SCAN", "program": "our DFT code", "energy_above_hull_meV_per_atom": 65, "magnetic_order": "antiferromagnetic"}, "notes_on_the_results": {"notes": ["The remaining notes are on the crystal's structure and ground state.", "A non-collinear magnetic order, of which none was calculated, is likely to be lower.", "In its magnetic order, a distortion shifts atoms by up to 0.01 Å, which is averaged out in the structure that is given."]}, "run_times": {"this_property": ["Our DFT code, r²SCAN single point with Bader charges (21 atoms, 384 k-points, spin-polarised): 3.4 min on 16 vCPUs (AMD EPYC)."]}}